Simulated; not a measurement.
{"formula": "Rb4AgBr3", "space_group": "Cmmm", "property": "orbital make-up of the electronic states", "method": {"name": "r²SCAN+rVV10, with Löwdin's projections of the states", "program": "our DFT code", "known_error": "In our tests on 61 crystals, our DFT code and VASP agreed within 0.05 eV on a centre and 1 point on a share nine times in ten, but another choice of orbitals often changes a share by 10 to 60% of itself, and typically moves a centre by 0.1 eV, or by 0.3 for an early metal's d and 0.7 for a metal's p."}, "notes": ["Our DFT code projects the states on free atoms' orbitals, made orthogonal by Löwdin's method, and our own script averages over energy, so counts and shares are approximate.", "A shell's centre is the mean energy of the middle 80% of its filled states, over all its element's atoms, and its marks are the means around their 10% and 90% points. Its count includes its share of the bonds, so a formally empty shell has one too.", "Energies are from the valence-band top, and states are counted down to −12 eV, or −17 for Rb 4p and Br 4p. A shell may have gaps between its marks, so its centre is a mean and needn't be a level. Weight in a distant band can pull a mark far out, and the centre too.", "The shares of the highest filled and the lowest empty state are means over any states that are degenerate with them. Those within 0.3 eV can differ, since a flatter band nearby can outweigh that state.", "These states are calculated without spin–orbit coupling, which would split Br 4p and Rb 4p.", "The remaining notes are on the crystal's structure and ground state.", "r²SCAN+rVV10 puts Cu's and Ag's filled d levels too high, so such a compound's gap is typically 1 to 2 eV too narrow, and can close."], "caution": "Some of these results are doubtful; see the notes after them.", "values": {"filled_shells": {"Rb 4p": {"electrons_per_atom": 6.0, "centre_eV": -11.14, "lower_mark_eV": -11.2, "upper_mark_eV": -11.1}, "Ag 4d": {"electrons_per_atom": 10.0, "centre_eV": -2.93, "lower_mark_eV": -3.0, "upper_mark_eV": -2.8}, "Br 4p": {"electrons_per_atom": 5.8, "centre_eV": -2.78, "lower_mark_eV": -3.1, "upper_mark_eV": -2.5}}, "shares_within_0.3_eV_of_the_valence_band_top_percent": {"Br 4p": 3, "the rest": 97}, "shares_within_0.3_eV_of_the_conduction_band_bottom_percent": {"Br 4p": 3, "the rest": 97}, "shares_of_the_highest_filled_state_percent": {"Br 4p": 2, "the rest": 97}, "shares_of_the_lowest_empty_state_percent": {"Br 4p": 3, "the rest": 97}}, "structure": {"cell": {"a": 9.828, "b": 13.825, "c": 4.863}, "sites": [["Rb", "4g", 0.2424, 0, 0], ["Rb", "4j", 0, 0.2469, 0.5], ["Ag", "2c", 0.5, 0, 0.5], ["Br", "2d", 0, 0, 0.5], ["Br", "4e", 0.25, 0.25, 0]], "relaxed_in": "r²SCAN+rVV10", "starting_structure": "a calculated one from the Alexandria database"}, "ground_state": {"method": "r²SCAN+rVV10", "program": "our DFT code", "energy_above_hull_meV_per_atom": 83, "magnetic_order": "none"}, "notes_on_the_results": {"notes": ["The highest energy at which Rb 4p holds most of the states is −11.02 eV, and the next band begins 7.75 eV above that.", "The rest of the states lies in shells that aren't named, such as most elements' outer s, or in no orbital, as between the atoms. At the valence-band top and conduction-band bottom it is so large that the named shells are a poor description. Most metals' empty p shells aren't projected on, so their neighbours' counts and shares take in part of that weight."]}, "run_times": {"this_property": ["Our DFT code, r²SCAN+rVV10 single point with density of states (8 atoms, 45 k-points, 588-point k-mesh for the density of states): 8 s on 16 vCPUs (AMD EPYC)."]}}